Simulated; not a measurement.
{"formula": "FeNi3", "space_group": "Pm-3m", "property": "phonon spectrum", "method": {"name": "harmonic phonons by finite displacements in r²SCAN", "program": "The DFT code for the forces and phonopy 4.13 for the interpolation, with our own scripts for the force constants and sums", "known_error": "In our tests on crystals that r²SCAN makes magnetic metals, the highest optical frequency at Γ, without any longitudinal shift, was typically 4% from the measured one and at worst 19% (12 crystals), but it gave a stable ferromagnet (hcp Co) a large imaginary mode in two programs."}, "notes": ["The force constants are from frozen waves at 4 distinct wavevectors, on a superlattice that is at least 7 Å across.", "The electrons are smeared by 0.15 eV, which weakens any anomaly that comes from the Fermi surface.", "On a superlattice under 10 Å across the displacements may be off by 5% or more, since it has few of the long waves on which they rest.", "The sums over the modes are given whether or not the crystal survives to each temperature, and leave out anharmonicity, thermal expansion, the electrons' part and the spins' part.", "The k-points can move a metal's low modes far: in our tests a denser mesh raised one by half in one metal, and made a large imaginary one real in another.", "An instability that the Fermi surface causes between the calculated wavevectors could be missed, as could a weak one to a uniform strain.", "The Debye temperature is that of a Debye spectrum with the same mean frequency, and can lie far from the usual one, which rests on the sound waves.", "The dispersion's lines are in the reciprocal axes of the conventional cell, and run from Γ up to the wave that doubles the primitive cell. A point with * is interpolated, which is least sure for the lowest branches, and can make a real mode imaginary. On a superlattice under 10 Å across, a low mode with * can be off by half or more, as one was in our test of HfVGe.", "The remaining notes are on the crystal's structure and ground state.", "r²SCAN can give a metal moments that are too large, or that the real one lacks, and can choose the wrong order."], "values": {"has_imaginary_modes": false, "highest_frequency_cm-1": 308, "optical_frequencies_at_gamma_cm-1": [215, 215, 215, 215, 215, 215, 291, 291, 291], "frequencies_at_zone_boundary_cm-1": {"R": [141, 141, 141, 152, 152, 152, 167, 167, 289, 289, 289, 308], "M": [150, 166, 166, 179, 207, 207, 230, 230, 261, 263, 263, 280], "X": [161, 161, 162, 162, 214, 221, 236, 246, 246, 250, 270, 270]}, "dispersion_cm-1": {"(ζ, 0, 0)": {"ζ = 0": [0, 0, 0, 215, 215, 215, 215, 215, 215, 291, 291, 291], "ζ = 1/8*": [47, 47, 71, 212, 212, 215, 219, 219, 219, 289, 289, 289], "ζ = 1/4*": [91, 91, 137, 203, 203, 214, 227, 228, 228, 281, 283, 283], "ζ = 3/8*": [130, 130, 186, 186, 190, 214, 234, 239, 239, 265, 275, 275], "ζ = 1/2": [161, 161, 162, 162, 214, 221, 236, 246, 246, 250, 270, 270]}, "(ζ, ζ, 0)": {"ζ = 0": [0, 0, 0, 215, 215, 215, 215, 215, 215, 291, 291, 291], "ζ = 1/8*": [62, 66, 101, 210, 213, 214, 217, 218, 227, 286, 287, 288], "ζ = 1/4*": [110, 126, 183, 193, 202, 210, 211, 223, 250, 274, 276, 282], "ζ = 3/8*": [141, 171, 176, 179, 194, 208, 228, 239, 252, 263, 267, 280], "ζ = 1/2": [150, 166, 166, 179, 207, 207, 230, 230, 261, 263, 263, 280]}, "(ζ, ζ, ζ)": {"ζ = 0": [0, 0, 0, 215, 215, 215, 215, 215, 215, 291, 291, 291], "ζ = 1/8*": [75, 75, 123, 206, 210, 210, 223, 223, 224, 284, 284, 288], "ζ = 1/4*": [127, 127, 184, 193, 193, 212, 221, 221, 223, 277, 277, 291], "ζ = 3/8*": [147, 147, 162, 164, 164, 171, 186, 186, 274, 285, 285, 302], "ζ = 1/2": [141, 141, 141, 152, 152, 152, 167, 167, 289, 289, 289, 308]}}, "density_of_states": {"bin_width_cm-1": 20, "percent_of_modes": [0, 0, 0, 1, 1, 2, 4, 9, 13, 14, 14, 11, 7, 15, 10, 0]}, "mean_frequency_cm-1": 212, "mean_frequency_by_element_cm-1": {"Fe": 216, "Ni": 211}, "debye_temperature_of_the_mean_frequency_K": 407, "widest_gap_cm-1": 0, "zero_point_energy_meV_per_atom": 39.4, "vibrational_free_energy_meV_per_atom": {"50 K": 39, "100 K": 38, "200 K": 25, "298 K": 3, "600 K": -109, "1000 K": -315}, "vibrational_entropy_J_per_K_mol_atoms": {"50 K": 0.9, "100 K": 6.0, "200 K": 17.7, "298 K": 26.4, "600 K": 43.0, "1000 K": 55.5}, "isochoric_heat_capacity_J_per_K_mol_atoms": {"50 K": 3.1, "100 K": 12.3, "200 K": 20.5, "298 K": 22.8, "600 K": 24.4, "1000 K": 24.7}, "isochoric_specific_heat_at_298_K_J_per_g_K": 0.393, "mean_on_site_force_constant_N_per_m": {"Fe": 161, "Ni": 163}, "rms_displacement_along_one_axis_at_298_K_Å": {"Fe": 0.062, "Ni": 0.062}, "rms_displacement_along_one_axis_at_0_K_Å": {"Fe": 0.039, "Ni": 0.038}}, "measured": ["Measured on FeNi3 (phase not stated): Debye temperature 400 K (calorimetric, approximate value, specific heat)."], "structure": {"cell": {"a": 3.514}, "sites": [["Fe", "1a", 0, 0, 0], ["Ni", "3c", 0, 0.5, 0.5]], "relaxed_in": "r²SCAN", "starting_structure": "a measured one from the Crystallography Open Database"}, "ground_state": {"method": "r²SCAN", "program": "dft", "energy_above_hull_meV_per_atom": 0, "magnetic_order": "ferromagnetic"}, "notes_on_the_results": {"notes": ["The zone's boundary is listed only where a wave doubles the cell. The softest mode there has 68% of its kinetic energy on Fe and 32% on Ni. Fe moves furthest.", "The spectrum has no gap wider than 6 cm⁻¹.", "The forces are those of its calculated ferromagnetic order at 0 K."]}, "run_times": {"this_property": ["r²SCAN single point (4 atoms, 3,456 k-points, spin-polarised): 24 s on 4 vCPUs (AMD EPYC).", "r²SCAN single point, 6 runs (spin-polarised): from 95 s (4 atoms, 3,456 k-points) to 3.8 min (8 atoms, 1,728 k-points) on 16 vCPUs (AMD EPYC), summing to 17 min.", "phonopy, phonon spectrum and thermal properties from given force constants (4 atoms): 1 s on 4 vCPUs (Intel Xeon).", "phonopy, phonon density of states from given force constants (4 atoms): 1 s on 4 vCPUs (Intel Xeon).", "phonopy, phonon dispersion from given force constants (4 atoms): 1 s on 4 vCPUs (Intel Xeon).", "Together these used 4.6 vCPU-hours."]}}